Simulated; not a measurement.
{"formula": "Ir2Cu2Zn5", "space_group": "P-1", "property": "Bader charges", "method": {"name": "r²SCAN, with Bader's analysis of the density", "program": "our DFT code", "known_error": "In our tests on over 100 crystals, our DFT code's and VASP's mean charges of an element differed by 0.01 e in the median, and by about 0.3 e at most, in perchlorates, where our DFT code's match a calculation with all the electrons."}, "notes": ["Sites are numbered by element in the order of the structure's list, and are given only where an element's atoms differ by 0.05 e or more.", "A Bader charge is not an oxidation state: in a salt it's usually smaller, and in an alloy it also counts how the atoms share the space.", "Our own script averages the atoms' charges, and gives any maximum of the density on a bond between two like atoms of a non-metal or metalloid to those atoms.", "Electrons between the atoms, as in an electride, count as an atom's unless the density has a maximum there.", "The values leave out spin–orbit coupling."], "structure": {"cell": {"a": 4.531, "b": 4.586, "c": 6.805, "alpha": 74.34, "beta": 81.45, "gamma": 60.81}, "sites": [["Ir", "2i", 0.3014, 0.5699, 0.3268], ["Cu", "2i", 0.3348, 0.3335, 1.0002], ["Zn", "1a", 0, 0, 0], ["Zn", "2i", 0.0276, 0.762, 0.672], ["Zn", "2i", 0.362, 0.1046, 0.6705]], "relaxed_in": "r²SCAN", "starting_structure": "a calculated one from the Alexandria database"}, "values": {"mean_charges_e": {"Ir": -0.97, "Cu": 0.02, "Zn": 0.38}, "charges_of_unlike_sites_e": {"Zn1": 0.32, "Zn2": 0.4, "Zn3": 0.4}, "mean_basin_volumes_Å3": {"Ir": 19.1, "Cu": 12.1, "Zn": 11.3}}, "ground_state": {"method": "r²SCAN", "program": "our DFT code", "energy_above_hull_meV_per_atom": 51, "magnetic_order": "none"}, "run_times": {"this_property": ["Our DFT code, r²SCAN single point with Bader charges (9 atoms, 847 k-points): 33 s on 16 vCPUs (AMD EPYC)."]}}